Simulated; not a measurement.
{"formula": "Ba3SrMo2O9", "space_group": "P-3m1", "property": "band gap and magnetic moments under pressure", "method": {"name": "r²SCAN+U (U = 2.7 eV on Mo), from cells of slightly less and more volume with the shape and atoms relaxed, at 0 K", "program": "dft", "known_error": "In our tests of r²SCAN on nine mostly stiff crystals without moments, the gap's dE/d ln V was on average 1.0 eV from the measured one and its dE/dP 7 meV per GPa, though a soft crystal's error per GPa can be many times that, and those tests say nothing of a magnet's slopes."}, "notes": ["The remaining notes are on the crystal's structure and ground state.", "The gap in r²SCAN+U may be too narrow, but a U on Mo or W can also open a gap in a crystal that is really a metal.", "r²SCAN+U can choose the wrong magnetic order, or give one to a crystal that really has none.", "A U can give moments to a compound with one d electron that really has none, as it does the metal SrVO₃, and VO₂, whose ions really pair."], "caution": "Some of these results are doubtful; see the notes after them.", "structure": {"cell": {"a": 5.96, "c": 7.452}, "sites": [["Ba", "1a", 0, 0, 0], ["Ba", "2d", "1/3", "2/3", 0.3006], ["Sr", "1b", 0, 0, 0.5], ["Mo", "2d", "1/3", "2/3", 0.8373], ["O", "3e", 0.5, 0, 0], ["O", "6i", 0.1787, 0.8213, 0.7034]], "relaxed_in": "r²SCAN+U (U = 2.7 eV on Mo)", "starting_structure": "a calculated one from the Alexandria database"}, "values": {"gap_slope_with_pressure_meV_per_GPa": -21.7, "gap_slope_with_log_volume_eV": 2.06, "least_direct_gap_slope_with_log_volume_eV": 0.75, "log_moment_slope_with_log_volume": 0.46, "hydrostatic_bulk_modulus_GPa": 94.8}, "ground_state": {"method": "r²SCAN+U", "program": "dft", "energy_above_hull_meV_per_atom": 35, "band_gap_eV": 0.82, "magnetic_order": "antiferromagnetic"}, "notes_on_the_results": {"notes": ["With 2% less and more volume (steps of 0.02 in ln V), and the shape and atoms relaxed, in the same magnetic order, the pressure changes by +2.06 and −1.74 GPa, which is a bulk modulus of 94.8 GPa. Each 1% of volume changes a by 0.18% and c by 0.63%.", "The r²SCAN+U gap changes by −41 meV when squeezed and by +41 meV when stretched, so dE/d ln V is 2.06 eV and dE/dP is −21.7 meV per GPa.", "The least direct gap changes by −15 meV when squeezed and by +16 meV when stretched, so its dE/d ln V is 0.75 eV and its dE/dP is −7.9 meV per GPa.", "The integral of the spin density's size, which is 0.14 μB per atom, changes by −0.98% when squeezed and by +0.85% when stretched, so d ln m/d ln V is 0.46.", "Its elastic constants didn't settle whether the structure is mechanically stable, and these results are for it with its symmetry kept.", "A slope of under 1 eV in the volume is within the method's error, so even its sign is unsure.", "The remaining notes are on the crystal's structure and ground state.", "Started from a learned potential's guess instead, DFT relaxes the crystal into another form, with space group C2 and 15.29 Å³ per atom, which is 13 meV per atom lower, and which the energy above the hull doesn't count."]}, "run_times": {"this_property": ["r²SCAN+U relaxation in a fixed cell, 7 runs (30 atoms, 144 k-points, spin-polarised): from 26 s (1 step) to 55 s (5 steps) on 16 vCPUs (AMD EPYC), summing to 4.7 min.", "r²SCAN+U single point with band energies, 3 runs (30 atoms, 144 k-points, bands at 22 k-points, spin-polarised): 21 to 25 s each on 16 vCPUs (AMD EPYC), summing to 69 s.", "Together these used 94 vCPU-minutes."]}}